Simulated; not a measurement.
{"formula": "K3Pu2ZrTe6", "space_group": "C2/m", "property": "electric field gradients and quadrupole couplings", "method": {"name": "r²SCAN+rVV10", "program": "dft", "known_error": "In our tests on 74 crystals, none a known magnet or with a U, 83 quadrupole couplings lay typically 10% from the measured ones, but small ones can be far off, and in four salts with nearly degenerate d orbitals Fe's Mössbauer splittings were mostly 1.6 to 3 times too large."}, "notes": ["The gradients are for atoms at rest. Vzz is the tensor's principal value of largest size. A coupling is the size of eQVzz/h, for the isotope's tabulated quadrupole moment Q (Stone, IAEA, INDC(NDS)-0833, 2021). A site's number counts its element's sites in the structure's order.", "Spin–orbit coupling is left out, which can move the gradients at and beside Pu and Te. In our tests it moved some heavy elements' by next to nothing, and Bi's in Bi₂Se₃ by over half.", "The remaining notes are on the crystal's structure and ground state.", "A partly filled 5f shell has several states in r²SCAN, and a calculation can end in one that is up to 0.1 eV per atom above the lowest, with another gap and another ranking of the magnetic orders.", "r²SCAN+rVV10 can choose the wrong magnetic order, or give one to a crystal that really has none."], "caution": "The crystal's structure or ground state is in some doubt; see the notes after the results.", "structure": {"cell": {"a": 7.69, "b": 13.462, "c": 8.522, "beta": 107.93}, "sites": [["K", "2a", 0, 0, 0], ["K", "4g", 0, 0.327, 0], ["Pu", "4h", 0, 0.1641, 0.5], ["Zr", "2d", 0, 0.5, 0.5], ["Te", "4i", 0.2569, 0, 0.7149], ["Te", "8j", 0.227, 0.3424, 0.7106]], "relaxed_in": "r²SCAN+rVV10", "starting_structure": "a calculated one from the Alexandria database"}, "values": {"sites": {"K1": {"Vzz_1e21_V_per_m2": -1.09, "asymmetry": 0.67, "Vzz_axis": "at 39° to its shortest bond (to Te)", "isotope": "39K", "quadrupole_coupling_size_MHz": 1.59, "highest_NQR_line_MHz": 0.855}, "K2": {"Vzz_1e21_V_per_m2": -0.99, "asymmetry": 0.08, "Vzz_axis": "at 33° to its shortest bond (to Te)", "isotope": "39K", "quadrupole_coupling_size_MHz": 1.45, "highest_NQR_line_MHz": 0.725}, "Pu": {"Vzz_1e21_V_per_m2": null}, "Zr": {"Vzz_1e21_V_per_m2": 3.34, "asymmetry": 0.79, "isotope": "91Zr", "quadrupole_coupling_size_MHz": 14.2, "highest_NQR_line_MHz": 3.89}, "Te1": {"Vzz_1e21_V_per_m2": 8.87, "asymmetry": 0.44}, "Te2": {"Vzz_1e21_V_per_m2": 8.48, "asymmetry": 0.4}}}, "ground_state": {"method": "r²SCAN+rVV10", "program": "dft", "energy_above_hull_meV_per_atom": 3, "magnetic_order": "antiferromagnetic"}, "notes_on_the_results": {"notes": ["In 10²¹ V/m², Vzz comes out as +10.8 (asymmetry 0.66) at Pu. That isn't given as a value, since the f shell may be partly filled, and this calculation can't be relied on for which of its orbitals are filled.", "The gradients are those of the magnetic state, whose order, uneven filling of the orbitals or slight distortion can give a site a gradient or an asymmetry that the structure's symmetry forbids. Where it makes a site's atoms differ, the largest is given. Vzz runs from +7.18 to +8.48 at Te2. An NQR line leaves out the hyperfine field of that order, which would split it.", "The remaining notes are on the crystal's structure and ground state.", "The ground state's moments on plutonium are the spins alone, without the orbital moments that spin–orbit coupling brings. The real moments on plutonium, and their order, may be quite different, or they may vanish.", "In its magnetic order, a distortion strains the crystal by up to 1.1% and shifts atoms by up to 0.04 Å, which is averaged out in the structure that is given.", "The ground state's band edges weren't searched for again with spin–orbit coupling, so its gap with that may be too wide.", "Calculated moments can open a gap as narrow as this crystal's in one that is really a metal, as r²SCAN's do in TaSe₂, though a real gap may also be wider."]}, "run_times": {"this_property": ["r²SCAN+rVV10 single point with electric field gradients (24 atoms, 60 k-points, spin-polarised): 62 min on 16 vCPUs (Intel Xeon)."]}}